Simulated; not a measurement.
{"formula": "V2IrPd5", "space_group": "Amm2", "property": "relaxed structure and formation energy", "method": {"name": "r²SCAN", "program": "dft", "known_error": "On magnetic metals in our tests, it missed measured formation enthalpies by 0.08 eV per atom and volumes by 2% on average. Its competing phases and elements may have used any of our builds. Put on one zero, their energies agreed within 0.13 meV per atom in nine of ten, but about one magnetic run in fifty ended in another state."}, "notes": ["A learned potential took the relaxation's first steps, and DFT finished it. No distortion of lower symmetry was looked for, except any that an order of spins or orbitals brings, so the crystal may be unstable against one.", "The values with spin–orbit coupling rest on a further run, with no atom moved and the spins started along c. All the others leave it out.", "The hull is built from a list of measured and predicted phases of these elements, in the same method. Most of those were relaxed by a learned potential and then loosely by DFT, which in a few left the potential's cell as it was.", "In our tests the cohesive energies of 22 transition metals missed by 0.4 eV per atom on average, and a compound carries its elements' errors in proportion.", "The states at the Fermi level are averaged over about 0.1 eV.", "A label such as V1 counts that element's sites, in the structure's order.", "The formation energy is relative to bcc V, fcc Ir and fcc Pd (ferromagnetic in r²SCAN, unlike the real metal; the moments lower that metal by about 10 meV per Pd atom).", "Our list of phases has no other structure of this formula, so none was compared.", "r²SCAN can give a metal moments that are too large, or that the real one lacks, and can choose the wrong order."], "caution": "Some of these results are doubtful; see the notes after them.", "values": {"formation_energy_eV_per_atom": -0.268, "energy_above_hull_meV_per_atom": 56, "cohesive_energy_eV_per_atom": 4.89, "band_gap_eV": 0.0, "states_at_fermi_level_per_eV_per_atom": 0.72, "unenhanced_sommerfeld_coefficient_mJ_per_K2_per_mol_of_atoms": 1.71, "density_g_per_cm3": 11.96, "volume_Å3_per_atom": 14.33, "magnetic_order": "antiferromagnetic", "kind_of_order_is_decided_in_this_method": false, "net_moment_μB_per_formula_unit": 0.0, "formation_energy_with_spin_orbit_eV_per_atom": -0.267, "band_gap_with_spin_orbit_eV": 0.0, "states_at_fermi_level_with_spin_orbit_per_eV_per_atom": 0.74, "dimensions_of_bonding": 3, "is_polar": true, "nearest_neighbours_Å": {"V–Ir": 2.65, "Pd–Pd": 2.67, "V–Pd": 2.67}, "neighbours": {"V1": "10 Pd at 2.67 to 2.77 Å and 2 Ir at 2.71 Å [anticuboctahedron]", "V2": "2 Ir at 2.65 Å and 10 Pd at 2.69 to 2.81 Å [anticuboctahedron]", "Ir": "4 V (2 at 2.65 and 2 at 2.71 Å) and 8 Pd (2 at 2.72, 4 at 2.73 and 2 at 2.79 Å) [anticuboctahedron]", "Pd1": "4 V (2 at 2.67 and 2 at 2.71 Å) and 8 Pd (2 at 2.71, 4 at 2.74 and 2 at 2.79 Å) [anticuboctahedron]", "Pd2": "6 Pd (1 at 2.67, 2 at 2.71 and 3 at 2.74 Å), 2 Ir at 2.72 and 2.79 Å and 4 V (3 at 2.74 and 1 at 2.77 Å) [anticuboctahedron]", "Pd3": "6 Pd at 2.69 to 2.79 Å, 4 V (1 at 2.69, 2 at 2.72 and 1 at 2.81 Å) and 2 Ir at 2.73 Å [anticuboctahedron]"}, "shortest_distances_of_other_pairs_Å": {"V–V": 3.79}, "lowest_mixture_of_other_formulas": [{"formula": "VPd3", "space_group": "I4/mmm", "share_of_atoms": 0.833, "formation_energy_eV_per_atom": -0.278, "structure_is_from": "the Materials Project"}, {"formula": "VIr3", "space_group": "P6_3/mmc", "share_of_atoms": 0.167, "formation_energy_eV_per_atom": -0.554, "structure_is_from": "the Materials Project"}], "energy_above_that_mixture_meV_per_atom": 56}, "structure": {"cell": {"a": 4.413, "b": 5.417, "c": 9.592}, "sites": [["V", "2a", 0, 0, 0], ["V", "2b", 0.5, 0, 0.3473], ["Ir", "2a", 0, 0, 0.4997], ["Pd", "2b", 0.5, 0, 0.8436], ["Pd", "4d", 0, 0.2469, 0.2527], ["Pd", "4e", 0.5, 0.2479, 0.0894]], "relaxed_in": "r²SCAN", "before_relaxation": {"source": "a calculated one from the Open Quantum Materials Database", "space_group": "Amm2", "cell": {"a": 4.399, "b": 5.441, "c": 9.578}, "sites": [["V", "2a", 0, 0, 0], ["V", "2b", 0.5, 0, 0.3462], ["Ir", "2a", 0, 0, 0.4977], ["Pd", "2b", 0.5, 0, 0.8432], ["Pd", "4d", 0, 0.2463, 0.2519], ["Pd", "4e", 0.5, 0.247, 0.0879]]}}, "notes_on_the_results": {"notes": ["The VIr₃ in the mixture lies 19 meV per atom below a measured form, which is in space group Pm-3m (COD 1538096).", "The magnetic order is undecided, since the lowest states are too close to rank with confidence.", "In its magnetic order, a distortion shifts atoms by up to 0.01 Å, which is averaged out in the structure that is given."]}, "run_times": {"relaxation_and_ground_state": ["The learned potential PET-OMat, first guess at the structure, which DFT may not use (8 atoms): 9 s on 4 vCPUs (AMD EPYC).", "r²SCAN single point, 2 runs (8 atoms, spin-polarised): 50 s (96 k-points) and 1.7 min (300 k-points, light settings) on 4 vCPUs (AMD EPYC).", "r²SCAN relaxation, 3 runs (spin-polarised, 5 steps): from 22 s (8 atoms, 336 k-points) to 37 s (16 atoms, 180 k-points) on 16 vCPUs (AMD EPYC), summing to 81 s.", "r²SCAN single point, 5 runs (8 atoms, light settings): from 12 s (300 k-points) to 31 s (336 k-points, spin-polarised) on 4 vCPUs (AMD EPYC), summing to 2.0 min.", "r²SCAN single point, 14 runs (spin-polarised): from 12 s (16 atoms, 160 k-points, light settings) to 1.8 min (32 atoms, 80 k-points, light settings) on 16 vCPUs, summing to 9.2 min.", "r²SCAN single point with band energies (16 atoms, 432 k-points, bands at 287 k-points, spin-polarised): 1.7 min on 16 vCPUs (AMD EPYC).", "r²SCAN single point with density of states (16 atoms, 108 k-points, 864-point k-mesh for the density of states, spin-polarised): 64 s on 16 vCPUs (AMD EPYC).", "r²SCAN+SOC single point with density of states (16 atoms, 108 k-points, 864-point k-mesh for the density of states): 2.3 min on 16 vCPUs (AMD EPYC).", "Together these used 4.5 vCPU-hours."]}}